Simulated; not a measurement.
{"series": "Wet etching by H₃PO₄, with 3 further water molecules: Si(OH)₃ bound to a glass's dopant through O", "what_changes": "the group that leaves", "about": "These values are gathered from the members' own records, and the series may have further members that aren't given here. A pair of members is compared in the methods that have both. The methods disagree on it if two put it in opposite orders, each by more than any stated margin, and it's otherwise too close to tell if one is within that margin. Signs are counted likewise. A percentage is null where the mean size is within the margin. Agreement between methods doesn't show that they're right.", "quantities": [{"quantity": "the free-energy barrier at 25 °C, in kJ/mol, as the largest rise from the separate reactants, their complex or an intermediate", "methods_and_checks": ["Each cluster is a free molecule, whose name gives the bond that breaks after a dash, or as atoms 1 and 2 of its SMILES, and one step's rate isn't a film's etch rate. The functionals' values are def2-TZVPD single points by PySCF 2.15.1, in SMD water unless another continuum is named, on B3LYP-D4's structures, which a learned potential proposed, and with B3LYP-D4's vibrations. Any CCSD(T) is Psi4 1.11's DLPNO, with MP2's correction to the basis limit and ωB97M-V's solvation. The separate reactants are the cluster alone, and the etchant with its waters, each at 1 mol/L but for water, which is pure. Every method's barrier is along the path whose top is the lowest found by ωB97M-V, though it may start from a minimum beside that path, and every method's highest free energy is on that same path, which needn't be the lowest by the other methods. These calculations missed their check against measurements. ωB97M-V's barriers are 13 kJ/mol (17%) off on average for molecules in water, and order 49 of 53 clearly different pairs rightly, but its differences are about as far off as the measured ones are large. Against films' etch rates it's 27 kJ/mol (30%) off for Si, Ge and their compounds, and 44 (54%) too low for metals' oxides. It orders only 24 of 35 clear pairs of films rightly, and wrongly makes nitride faster than silica in dilute HF, and Ge slower than Si in H₂O₂."], "members": [{"member": "Si(OH)₃–OSi(OH)₃", "note": "Associative.", "ωB97M-V": 74.7, "PBE0-D3(BJ)": 79.2, "r²SCAN-D4": 76.6, "LC-ωPBE-D3(BJ)": 73.6, "ωB97M-V in C-PCM": 72.4}, {"member": "Si(OH)₃–OB(OH)₂", "note": "Associative.", "ωB97M-V": 62.3, "PBE0-D3(BJ)": 57.7, "r²SCAN-D4": 53.7, "LC-ωPBE-D3(BJ)": 59.6, "ωB97M-V in C-PCM": 56.3}, {"member": "Si(OH)₃–OB(OH)₃⁻", "note": "Associative.", "ωB97M-V": 58.9, "PBE0-D3(BJ)": 61.6, "r²SCAN-D4": 57.5, "LC-ωPBE-D3(BJ)": 55.5, "ωB97M-V in C-PCM": 64.4}, {"member": "Si(OH)₃–OAs(OH)₂", "note": "Associative.", "ωB97M-V": 63.7, "PBE0-D3(BJ)": 61.2, "r²SCAN-D4": 57.5, "LC-ωPBE-D3(BJ)": 63.2, "ωB97M-V in C-PCM": 64.0}, {"member": "Si(OH)₃–OGe(OH)₃", "note": "Associative.", "ωB97M-V": 61.6, "LC-ωPBE-D3(BJ)": 63.8, "ωB97M-V in C-PCM": 67.7}, {"member": "Si(OH)₃–OSO₂OH", "note": "Associative.", "ωB97M-V": 36.5, "PBE0-D3(BJ)": 43.1, "r²SCAN-D4": 41.1, "LC-ωPBE-D3(BJ)": 37.0, "ωB97M-V in C-PCM": 36.9}]}, {"quantity": "the path's highest free energy above the separate reactants at 25 °C, in kJ/mol", "methods_and_checks": ["Each cluster is a free molecule, whose name gives the bond that breaks after a dash, or as atoms 1 and 2 of its SMILES, and one step's rate isn't a film's etch rate. The functionals' values are def2-TZVPD single points by PySCF 2.15.1, in SMD water unless another continuum is named, on B3LYP-D4's structures, which a learned potential proposed, and with B3LYP-D4's vibrations. Any CCSD(T) is Psi4 1.11's DLPNO, with MP2's correction to the basis limit and ωB97M-V's solvation. The separate reactants are the cluster alone, and the etchant with its waters, each at 1 mol/L but for water, which is pure. Every method's barrier is along the path whose top is the lowest found by ωB97M-V, though it may start from a minimum beside that path, and every method's highest free energy is on that same path, which needn't be the lowest by the other methods. These calculations missed their check against measurements. ωB97M-V's barriers are 13 kJ/mol (17%) off on average for molecules in water, and order 49 of 53 clearly different pairs rightly, but its differences are about as far off as the measured ones are large. Against films' etch rates it's 27 kJ/mol (30%) off for Si, Ge and their compounds, and 44 (54%) too low for metals' oxides. It orders only 24 of 35 clear pairs of films rightly, and wrongly makes nitride faster than silica in dilute HF, and Ge slower than Si in H₂O₂."], "members": [{"member": "Si(OH)₃–OSi(OH)₃", "ωB97M-V": 74.7, "PBE0-D3(BJ)": 72.1, "r²SCAN-D4": 67.2, "LC-ωPBE-D3(BJ)": 73.6, "ωB97M-V in C-PCM": 69.2}, {"member": "Si(OH)₃–OB(OH)₂", "ωB97M-V": 62.3, "PBE0-D3(BJ)": 56.4, "r²SCAN-D4": 51.1, "LC-ωPBE-D3(BJ)": 59.6, "ωB97M-V in C-PCM": 56.3}, {"member": "Si(OH)₃–OB(OH)₃⁻", "ωB97M-V": 47.8, "PBE0-D3(BJ)": 39.6, "r²SCAN-D4": 31.7, "LC-ωPBE-D3(BJ)": 45.3, "ωB97M-V in C-PCM": 43.1}, {"member": "Si(OH)₃–OAs(OH)₂", "ωB97M-V": 63.7, "PBE0-D3(BJ)": 61.2, "r²SCAN-D4": 57.5, "LC-ωPBE-D3(BJ)": 63.2, "ωB97M-V in C-PCM": 64.0}, {"member": "Si(OH)₃–OGe(OH)₃", "ωB97M-V": 61.6, "r²SCAN-D4": 52.6, "LC-ωPBE-D3(BJ)": 63.8, "ωB97M-V in C-PCM": 67.7}, {"member": "Si(OH)₃–OSO₂OH", "ωB97M-V": 13.1, "PBE0-D3(BJ)": 5.3, "r²SCAN-D4": 3.9, "LC-ωPBE-D3(BJ)": 9.7, "ωB97M-V in C-PCM": 18.5}]}, {"quantity": "the free energy of the whole reaction with the neutral reagent, between separate molecules with no explicit water at 25 °C, in kJ/mol", "methods_and_checks": ["Each cluster is a free molecule, whose name gives the bond that breaks after a dash, or as atoms 1 and 2 of its SMILES, and one step's rate isn't a film's etch rate. The functionals' values are def2-TZVPD single points by PySCF 2.15.1, in SMD water unless another continuum is named, on B3LYP-D4's structures, which a learned potential proposed, and with B3LYP-D4's vibrations. Any CCSD(T) is Psi4 1.11's DLPNO, with MP2's correction to the basis limit and ωB97M-V's solvation. The separate reactants are the cluster alone, and the etchant with its waters, each at 1 mol/L but for water, which is pure.", "Against eight measured equilibria, ωB97M-V's net reactions are 28 kJ/mol (109%) too favourable for the four in which HF replaces a borate's OH, and 6 (47%) off on average for the rest."], "members": [{"member": "Si(OH)₃–OSi(OH)₃", "ωB97M-V": 7.5, "PBE0-D3(BJ)": 7.2, "r²SCAN-D4": 7.6, "LC-ωPBE-D3(BJ)": 7.4, "CCSD(T)": 7.5, "ωB97M-V in C-PCM": 6.6}, {"member": "Si(OH)₃–OB(OH)₂", "ωB97M-V": -3.1, "PBE0-D3(BJ)": -4.5, "r²SCAN-D4": -2.9, "LC-ωPBE-D3(BJ)": -5.1, "CCSD(T)": -3.8, "ωB97M-V in C-PCM": -3.9}, {"member": "Si(OH)₃–OB(OH)₃⁻", "ωB97M-V": 18.6, "PBE0-D3(BJ)": 17.7, "r²SCAN-D4": 20.4, "LC-ωPBE-D3(BJ)": 16.2, "CCSD(T)": 16.8, "ωB97M-V in C-PCM": 25.3}, {"member": "Si(OH)₃–OAs(OH)₂", "ωB97M-V": 0.3, "PBE0-D3(BJ)": -0.9, "r²SCAN-D4": -1.2, "LC-ωPBE-D3(BJ)": -1.2, "CCSD(T)": -1.6, "ωB97M-V in C-PCM": -1.0}, {"member": "Si(OH)₃–OGe(OH)₃", "ωB97M-V": 2.8, "PBE0-D3(BJ)": 2.7, "r²SCAN-D4": 3.0, "LC-ωPBE-D3(BJ)": 2.3, "CCSD(T)": 1.5, "ωB97M-V in C-PCM": 5.5}, {"member": "Si(OH)₃–OSO₂OH", "ωB97M-V": -7.0, "PBE0-D3(BJ)": -7.3, "r²SCAN-D4": -6.7, "LC-ωPBE-D3(BJ)": -7.4, "CCSD(T)": -7.3, "ωB97M-V in C-PCM": -8.7}], "agreement": {"margin": 4.0, "all methods": {"on_each_member's_sign": {"agree": 3, "disagree": 0, "too_close_to_tell": 3}, "on_each_pair's_order": {"agree": 11, "disagree": 0, "too_close_to_tell": 4}}, "PBE0-D3(BJ) against ωB97M-V": {"on_each_member's_sign": {"agree": 3, "disagree": 0, "too_close_to_tell": 3}, "on_each_pair's_order": {"agree": 12, "disagree": 0, "too_close_to_tell": 3}, "mean_difference": -0.7, "mean_absolute_difference_as_percent_of_the_mean_size": 10.7, "mean_absolute_difference_in_changes_between_members_as_percent_of_their_mean_size": 6.0}, "r²SCAN-D4 against ωB97M-V": {"on_each_member's_sign": {"agree": 3, "disagree": 0, "too_close_to_tell": 3}, "on_each_pair's_order": {"agree": 12, "disagree": 0, "too_close_to_tell": 3}, "mean_difference": 0.183, "mean_absolute_difference_as_percent_of_the_mean_size": 10.4, "mean_absolute_difference_in_changes_between_members_as_percent_of_their_mean_size": 10.5}, "LC-ωPBE-D3(BJ) against ωB97M-V": {"on_each_member's_sign": {"agree": 3, "disagree": 0, "too_close_to_tell": 3}, "on_each_pair's_order": {"agree": 12, "disagree": 0, "too_close_to_tell": 3}, "mean_difference": -1.15, "mean_absolute_difference_as_percent_of_the_mean_size": 17.6, "mean_absolute_difference_in_changes_between_members_as_percent_of_their_mean_size": 10.7}, "CCSD(T) against ωB97M-V": {"on_each_member's_sign": {"agree": 3, "disagree": 0, "too_close_to_tell": 3}, "on_each_pair's_order": {"agree": 12, "disagree": 0, "too_close_to_tell": 3}, "mean_difference": -1.0, "mean_absolute_difference_as_percent_of_the_mean_size": 15.3, "mean_absolute_difference_in_changes_between_members_as_percent_of_their_mean_size": 9.0}, "ωB97M-V in C-PCM against ωB97M-V": {"on_each_member's_sign": {"agree": 3, "disagree": 0, "too_close_to_tell": 3}, "on_each_pair's_order": {"agree": 11, "disagree": 0, "too_close_to_tell": 4}, "mean_difference": 0.783, "mean_absolute_difference_as_percent_of_the_mean_size": 35.9, "mean_absolute_difference_in_changes_between_members_as_percent_of_their_mean_size": 33.3}}}]}